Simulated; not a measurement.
{"formula": "HfTa4Fe5", "space_group": "P4/mmm", "property": "Bader charges", "method": {"name": "r²SCAN, with Bader's analysis of the density", "program": "our DFT code", "known_error": "In our tests on over 100 crystals, our DFT code's and VASP's mean charges of an element differed by 0.01 e in the median, and by about 0.3 e at most, in perchlorates, where our DFT code's match a calculation with all the electrons."}, "notes": ["Sites are numbered by element in the order of the structure's list, and are given only where an element's atoms differ by 0.05 e or more.", "A Bader charge is not an oxidation state: in a salt it's usually smaller, and in an alloy it also counts how the atoms share the space.", "Our own script averages the atoms' charges, and gives any maximum of the density on a bond between two like atoms of a non-metal or metalloid to those atoms.", "Electrons between the atoms, as in an electride, count as an atom's unless the density has a maximum there.", "The values leave out spin–orbit coupling.", "The remaining notes are on the crystal's structure and ground state.", "r²SCAN puts the magnetic metals Cr, Fe and Co too low in energy beside many of their compounds, so one that has been made can seem unstable, most of all where that element is among its competing phases.", "r²SCAN can give a metal moments that are too large, or that the real one lacks, and can choose the wrong order."], "structure": {"cell": {"a": 3.075, "c": 15.426}, "sites": [["Hf", "1a", 0, 0, 0], ["Ta", "2g", 0, 0, 0.2025], ["Ta", "2g", 0, 0, 0.4011], ["Fe", "1d", 0.5, 0.5, 0.5], ["Fe", "2h", 0.5, 0.5, 0.1086], ["Fe", "2h", 0.5, 0.5, 0.3031]], "relaxed_in": "r²SCAN", "starting_structure": "a calculated one from the Alexandria database"}, "values": {"mean_charges_e": {"Hf": 1.27, "Ta": 0.84, "Fe": -0.93}, "charges_of_unlike_sites_e": {"Fe1": -0.83, "Fe2": -1.08, "Fe3": -0.83}, "mean_basin_volumes_Å3": {"Hf": 13.9, "Ta": 14.7, "Fe": 14.6}}, "ground_state": {"method": "r²SCAN", "program": "our DFT code", "energy_above_hull_meV_per_atom": 71, "magnetic_order": "ferromagnetic"}, "run_times": {"this_property": ["Our DFT code, r²SCAN single point with Bader charges (10 atoms, 576 k-points, spin-polarised): 2.0 min on 4 vCPUs (AMD EPYC)."]}}